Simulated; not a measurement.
{"formula": "ZrCo2Zn", "space_group": "P4/mmm", "property": "electric field gradients and quadrupole couplings", "method": {"name": "r²SCAN", "program": "dft", "known_error": "In our tests on 74 crystals, none a known magnet or with a U, 83 quadrupole couplings lay typically 10% from the measured ones, but small ones can be far off, and in four salts with nearly degenerate d orbitals Fe's Mössbauer splittings were mostly 1.6 to 3 times too large."}, "notes": ["The gradients are for atoms at rest. Vzz is the tensor's principal value of largest size. A coupling is the size of eQVzz/h, for the isotope's tabulated quadrupole moment Q (Stone, IAEA, INDC(NDS)-0833, 2021).", "The gradients are those of the magnetic state, whose order, uneven filling of the orbitals or slight distortion can give a site a gradient or an asymmetry that the structure's symmetry forbids. Where it makes a site's atoms differ, the largest is given. An NQR line leaves out the hyperfine field of that order, which would split it.", "The remaining notes are on the crystal's structure and ground state.", "r²SCAN puts the magnetic metals Cr, Fe and Co too low in energy beside many of their compounds, so one that has been made can seem unstable, most of all where that element is among its competing phases.", "r²SCAN can give a metal moments that are too large, or that the real one lacks, and can choose the wrong order."], "caution": "Some of these results are doubtful; see the notes after them.", "values": {"sites": {"Zr": {"Vzz_1e21_V_per_m2": 3.92, "asymmetry": 0.0, "isotope": "91Zr", "quadrupole_coupling_size_MHz": 16.7, "highest_NQR_line_MHz": 5.0}, "Co": {"Vzz_1e21_V_per_m2": -2.72, "asymmetry": 0.09, "Vzz_axis": "at right angles to c", "isotope": "59Co", "quadrupole_coupling_size_MHz": 27.6, "highest_NQR_line_MHz": 5.92}, "Zn": {"Vzz_1e21_V_per_m2": 3.34, "asymmetry": 0.0, "isotope": "67Zn", "quadrupole_coupling_size_MHz": 9.86, "highest_NQR_line_MHz": 2.96}}}, "structure": {"cell": {"a": 4.121, "c": 3.248}, "sites": [["Zr", "1a", 0, 0, 0], ["Co", "2e", 0, 0.5, 0.5], ["Zn", "1c", 0.5, 0.5, 0]], "relaxed_in": "r²SCAN", "starting_structure": "a calculated one from the Open Quantum Materials Database"}, "ground_state": {"method": "r²SCAN", "program": "dft", "energy_above_hull_meV_per_atom": 126, "magnetic_order": "antiferromagnetic"}, "notes_on_the_results": {"notes": ["Among the atoms of Co, Vzz lies along 2 different directions.", "By Löwdin's projections, Co's d orbitals hold 7.94 electrons, and dxy + dx²−y² − (dxz + dyz)/2 − dz² is −0.03, with z along the axis of Vzz. These counts move charge from anions to cations, so they compare only between sites with like neighbours, and to about 0.03 electron. A positive imbalance makes Vzz more positive, but uneven p orbitals, which aren't counted, often outweigh it.", "At Zr and Zn, a coarser mesh of k-points may change the gradient by up to a quarter, or by 0.04 × 10²¹ V/m² where it is small.", "The remaining notes are on the crystal's structure and ground state.", "Another structure of this formula, one from the Materials Project in space group Fm-3m, lies 92 meV per atom below the crystal."]}, "run_times": {"this_property": ["r²SCAN single point with electric field gradients, 2 runs (8 atoms, spin-polarised): 32 s (1,690 k-points) and 34 s (3,528 k-points) on 16 vCPUs (AMD EPYC).", "r²SCAN single point (8 atoms, 810 k-points, spin-polarised): 61 s on 4 vCPUs (Intel Xeon).", "Together these used 22 vCPU-minutes."]}}